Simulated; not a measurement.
{"title": "Further dissociation, on bare Ir(111): first SiH₂Cl₂ dissociates at its bond to Cl; and in this step the fragment gives Cl to the face", "sort": "further dissociation", "process": "Steps of this sort occur in chemical vapour and atomic layer deposition. These molecules and this surface are one of many combinations that were calculated for comparison, and need not be a working process.", "equation": "SiH₂Cl* → SiH₂* + Cl*", "notation": "A star marks what is bound to the surface.", "surface": "bare Ir(111), carrying the product of SiH₂Cl₂ → SiH₂Cl* + Cl*. Its Si atom is bonded to two Ir of the face's own", "molecules": ["SiH₂Cl₂, dichlorosilane (DCS)"], "series": [{"series": "on several surfaces: first SiH₂Cl₂ dissociates at its bond to Cl; and in this step the fragment gives Cl to the face", "what_changes": "the surface", "here": "bare Ir(111)"}, {"series": "on bare Ir(111): SiH₂Cl₂ loses one Cl after another, the first as it arrives from the gas", "what_changes": "the number of ligands already lost", "here": 1}], "method": {"slab": "The slab was cut from the bulk crystal, with 4 atomic layers. The lowest 2 are held at the bulk's places. The cell has r²SCAN+rVV10's own lattice constants. For this record DFT relaxed all but the 32 held atoms of the slab's 69 (Ir₆₄SiH₂Cl₂), in a periodic cell of 10.84 by 10.84 Å at 120° (1.02 nm²) that is 22.5 Å high.", "dft": "Plane-wave PAW DFT in our DFT code, with a cutoff of 570 eV (around which the plane waves fade out), a 3×3 mesh of k-points shifted from Γ by 0.5 and 0.5 of a step, Gaussian smearing of 0.2 eV and a dipole correction. Structures were converged on r²SCAN+rVV10's own forces, to 0.03 eV/Å unless a doubt says otherwise, by our optimiser, in which a learned potential only chooses the next point. Each energy is then a single point with a search for lower electronic states, magnetic ones included. The values in rev-vdW-DF2 and RPBE are such single points on r²SCAN+rVV10's structures, and not those methods' own minima or saddles. RPBE has no dispersion term, so can put a state that dispersion binds, as it does a large adsorbed molecule, far too high.", "search": "Paths were searched with the potential PET-MAD (PET-MAD-S 1.6, learned from r²SCAN without spin), with D3(BJ) added. From 3 choices of reacting atoms it relaxed 190 poses with the bonds half made, tried to climb from 7 of them to saddles, and drove the bonds from 20 other starts, and found 27 paths, repeats included. The choices were of these sorts: towards an Ir atom bonded to one Cl and nine Ir; towards an IrH bonded to nine Ir and one Si; towards an Ir atom bonded to nine Ir and one Si. A second learned potential made 124 further searches for saddles. 8 of the lowest paths were then tried in DFT. The record gives one that runs downhill from the gas if there is one, and otherwise the lowest, preferring those without side reactions. Each saddle has a negative curvature in DFT, and was followed down on both sides. A lower path, or another reaction altogether, may exist.", "zero_point_terms": "They are harmonic, from the vibrations of 7 atoms at and around the reacting bonds, with all the others held. Each is for r²SCAN+rVV10's own states, and needn't suit a method whose value is between others."}, "known_errors": ["This sort of step hasn't been checked against measurements. Where 17 of our saddles' energies from the gas were set against experiments, mostly for small molecules on silicon and metals, r²SCAN+rVV10 was off by 0.38 eV on average (70% of their mean size), and too low in 16. On the same structures the error was 0.30 eV (55%) in rev-vdW-DF2, 0.28 eV (51%) in RPBE.", "In 97 random steps of this kind, searched with one potential, a second search with twice the tries found a path more than 0.1 eV lower, or one with no barrier, in 16, where barriers averaged 0.9 eV. Three slower ones hadn't ended, and neither search can find a mechanism that wasn't among its routes.", "On our structures, mostly of non-metals, VASP's single points repeated 133 of r²SCAN+rVV10's barriers to 0.008 eV on average (1% of their mean size), and 159 reaction energies to 0.012 eV (1%). A finer k-mesh moved such values by under 0.01 eV on average (under 1%), and by 0.17 eV at most.", "Energies are electronic ones, extrapolated to no smearing, with no zero-point, thermal or entropy terms and no spin–orbit coupling. They hold for this slab and coverage, and the slab's size wasn't varied for this case."], "doubts": ["Some of these results are doubtful; see the notes after them."], "reacting_bonds": {"site_and_mechanism": "towards an Ir atom bonded to one Cl and nine Ir", "bonds_to_break": ["Si65–Cl69"]}, "outcome": "One saddle was found on the path.", "values": [{"quantity": "barrier"}, {"quantity": "reverse barrier"}, {"quantity": "reaction energy"}, {"quantity": "reaction energy to the lowest product found"}], "states": {"about": "All of these are r²SCAN+rVV10's, unless a key names another method. An atom's number is its place in the cell, and a bonded neighbour is any atom within about 1.3 times the sum of the covalent radii, which at a saddle can be a mere contact. Energies count from the surface before the step, with any arriving gas far away. An imaginary wavenumber is from DFT's curvature along a direction that the optimiser's model gave, so its size is a lower limit. Stiff vibrations are the harmonic ones above 1300 cm⁻¹, of the atoms around the reacting bonds alone. The dipole is the whole cell's, and is positive where its positive end is on top.", "in_order": [{"state": "the surface before the step", "is": "a minimum", "energy_eV": 0.0, "lengths_Å": {"Si65–Cl69": 2.15}, "stiff_vibrations_per_cm": [2167, 2224], "bonded_neighbours_Å": {"Si65": "H67 1.48, Cl69 2.15, Ir51 2.28, Ir50 2.33", "Cl69": "Si65 2.15, Ir55 2.64"}, "bader_charges_e": {"Si65": 2.37, "Cl69": -0.68}, "work_function_eV": 5.1, "dipole_e_Å": 0.3}, {"state": "the path's start", "is": "a minimum", "energy_eV": 0.0, "lengths_Å": {"Si65–Cl69": 2.15}}, {"state": "the saddle", "is": "a saddle", "energy_eV": 0.19, "lengths_Å": {"Si65–Cl69": 2.57}, "imaginary_wavenumber_per_cm": 153, "stiff_vibrations_per_cm": [2145, 2237], "bonded_neighbours_Å": {"Si65": "H67 1.48, Ir51 2.27, Ir50 2.32, Ir62 2.56, Cl69 2.57", "Cl69": "Ir55 2.43, Si65 2.57"}, "bader_charges_e": {"Si65": 2.11, "Cl69": -0.51}, "work_function_eV": 5.25, "dipole_e_Å": 0.22, "other_bonds_since_the_reactants": "Ir62–Si65 formed"}, {"state": "the path's end", "is": "a minimum", "energy_eV": 0.01, "lengths_Å": {"Si65–Cl69": 3.56}, "stiff_vibrations_per_cm": [2150, 2225], "bonded_neighbours_Å": {"Si65": "H67 1.48, Ir51 2.30, Ir62 2.31, Ir50 2.35", "Cl69": "Ir55 2.34"}, "bader_charges_e": {"Si65": 2.11, "Cl69": -0.45}, "work_function_eV": 5.35, "dipole_e_Å": 0.16, "other_bonds_since_the_reactants": "Ir62–Si65 formed"}]}, "structures": {"about": "Positions in Å of the reacting groups and the atoms that hold them, with the vacuum along +z. The slab is periodic in its plane, so two bonded atoms may be printed a cell apart. The minima and saddles are r²SCAN+rVV10's.", "the path's start": "Ir50 4.09 -0.83 12.80; Ir51 2.69 1.59 12.63; Ir55 5.47 1.59 12.63; Ir62 1.33 -0.80 12.58; Si65 3.45 0.59 14.53; H67 2.78 0.19 15.79; Cl69 5.24 1.55 15.25", "the saddle": "Ir50 4.12 -0.85 12.73; Ir51 2.69 1.62 12.59; Ir55 5.44 1.58 12.66; Ir62 1.34 -0.79 12.65; Si65 2.93 0.25 14.38; H67 2.60 -0.01 15.80; Cl69 5.05 1.52 15.06", "the path's end": "Ir50 4.12 -0.82 12.75; Ir51 2.71 1.62 12.62; Ir55 5.45 1.59 12.64; Ir62 1.30 -0.82 12.64; Si65 2.61 0.08 14.32; H67 2.63 0.06 15.80; Cl69 5.64 1.83 14.95"}, "notes_on_the_results": {"doubts": ["On the prepared surface one H had left the Si atom, which the equations don't show."]}, "run_times": ["search for the lowest product with the learned potential PET-MAD and D3(BJ), 2 runs (69 atoms): 206 to 255 s each on 16 vCPUs (AMD EPYC).", "first guesses at the step's saddles with the learned potential PET-MAD and D3(BJ), 2 runs (69 atoms): 184 to 284 s each on 16 vCPUs (AMD EPYC, Intel Xeon).", "relaxations with a learned potential, and not DFT, 2 runs (69 atoms): 15 to 48 s each on one shared H100.", "checks of the proposed structures with the learned potential PET-MAD and D3(BJ), 3 runs (69 atoms): 15 to 63 s each on 8 vCPUs (AMD EPYC).", "r²SCAN+rVV10 relaxation in our DFT code, with the learned potential PET-MAD choosing the steps, 8 runs (64 to 69 atoms): 104 to 1,009 s each on 16 vCPUs (AMD EPYC, AMD EPYC 9755, Intel Xeon).", "r²SCAN+rVV10 single point in our DFT code, with a search for lower electronic states, 11 runs (64 to 69 atoms): 474 to 1,696 s each on 16 vCPUs (AMD EPYC, Intel Xeon).", "r²SCAN+rVV10 relaxation of a molecule in our DFT code, with the learned potential PET-MAD choosing the steps (5 atoms): 64 s on 8 vCPUs (Intel Xeon).", "r²SCAN+rVV10 single point of a molecule in our DFT code, with a search for lower electronic states (5 atoms): 44 s on 8 vCPUs (Intel Xeon).", "search for the step's paths with the learned potential PET-MAD and D3(BJ) (69 atoms): 1,086 s on 16 vCPUs (AMD EPYC).", "searches for saddles and their ends with a learned potential, and not DFT, 3 runs (69 atoms): 4 to 28 s each on one shared H100.", "turning groups about their bonds, with no energies: 3 s on 4 vCPUs (AMD EPYC).", "r²SCAN+rVV10 search for saddles and their ends in our DFT code, with the learned potential PET-MAD choosing the steps (69 atoms): 3,932 s on 16 vCPUs (AMD EPYC).", "rev-vdW-DF2 single point in our DFT code, with a search for lower electronic states, 2 runs (69 atoms): 513 to 700 s each on 16 vCPUs (Intel Xeon).", "RPBE single point in our DFT code, with a search for lower electronic states, 2 runs (69 atoms): 378 to 1,094 s each on 16 vCPUs (Intel Xeon).", "rev-vdW-DF2 single points on 2 structures in our DFT code, with a search for lower electronic states (69 atoms): 570 s on 16 vCPUs (AMD EPYC).", "RPBE single points on 2 structures in our DFT code, with a search for lower electronic states (69 atoms): 506 s on 16 vCPUs (AMD EPYC).", "r²SCAN+rVV10 force constants by finite differences in our DFT code, 3 runs (69 atoms): 1,561 to 2,044 s each on 16 vCPUs (AMD EPYC, Intel Xeon)."]}